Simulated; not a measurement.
{"formula": "Rh6IrGa", "space_group": "P4/mmm", "property": "optical response and colour of a metal", "method": {"name": "r²SCAN", "program": "dft", "known_error": "In our tests on 21 metals, its reflectance near 633 nm missed the measured one by 4 percentage points in the median, but by 19 to 28 in copper, TiN and AuAl₂, and in an earlier test by 38 in VN."}, "notes": ["The spectrum is that of independent particles, without local fields or spin–orbit coupling. The free electrons' damping isn't calculated, but taken as 0.1 eV. The transitions between bands are smeared by 0.1 eV, and their lifetimes, which would smooth peaks and dips, are left out.", "A reflectance is a flat surface's at normal incidence, and the colour is that of its mirror reflection in daylight. They and ε are means over polarisations. The film is free-standing and has that mean ε, and the sunlight is AM1.5G. The sphere is far smaller than the wavelength, and a value for a range is a mean over photon energy.", "The lowest plasmon is taken as the first energy at which ε₁ rises through zero with an ε₂ under 2, or under 5 if that zero is sharp."], "values": {"unscreened_plasma_energy_of_free_electrons_eV": 5.26, "least_unscreened_plasma_energy_over_polarisations_eV": 3.85, "polarisation_of_plasmon_and_onset": "across c", "lowest_plasmon_eV": null, "interband_onset_eV": null, "reflectance_percent": {"450 nm": 70, "550 nm": 77, "633 nm": 78, "650 nm": 78}, "permittivity_at_633_nm": {"ε1": -30, "ε2": 38}, "interband_ε2": {"0.5 eV": 138, "0.75 eV": 99, "1 eV": 94, "1.25 eV": 93, "1.5 eV": 66, "2 eV": 36, "3 eV": 19, "5 eV": 5.8}, "plasmonic_quality_−ε1/ε2_at_633_nm": 0.79, "colour_CIELAB": {"L*": 90, "a*": 0, "b*": 5, "C*": 5}, "sunlight_absorbed_by_an_opaque_piece_percent": 23, "daylight_through_a_10_nm_film_percent": 11, "width_of_hyperbolic_range_eV": 0.0, "absorption_of_a_small_sphere_in_water_um2_per_um3": {"400 to 700 nm": 8.2, "700 to 1350 nm": 1.7}, "mean_interband_ε2_from_800_to_2500_nm": 95}, "structure": {"cell": {"a": 3.804, "c": 7.63}, "sites": [["Rh", "1a", 0, 0, 0], ["Rh", "1b", 0, 0, 0.5], ["Rh", "4i", 0, 0.5, 0.2465], ["Ir", "1c", 0.5, 0.5, 0], ["Ga", "1d", 0.5, 0.5, 0.5]], "relaxed_in": "r²SCAN", "starting_structure": "a calculated one from the Alexandria database"}, "ground_state": {"method": "r²SCAN", "program": "dft", "energy_above_hull_meV_per_atom": 10, "magnetic_order": "none"}, "notes_on_the_results": {"notes": ["The free electrons' plasma energy is 5.26 eV (5.8 across c and 3.9 along c). The plasmon is given for light polarised across c, where the crystal conducts best. That polarisation's ε₁ first rises through zero at 8.82 eV, but with an ε₂ of 2.7 that is too damped to count as a plasmon. With such a loss a zero counts only if its width is under a fifth of its energy, and this one's width is 3.07 eV. That polarisation has no plasmon up to 24 eV.", "For light polarised across c, the ε₂ of the transitions between bands is already over 1 at 0.3 eV, the lowest energy that is looked at, so no onset is given.", "The absorption of a small sphere of it in water has no strong, clear peak between 0.5 and 5 eV, but rises to 82 μm² per μm³ by 5 eV. The sphere's plasmon needs ε₁ near −3.5 and a small ε₂.", "From 0.46 eV to 1.25 eV, ε₁ is negative for one polarisation and positive for another. But to count as hyperbolic it has to be larger in size than ε₂ in both, and no such range is 0.05 eV wide. Within that stretch it comes nearest at 0.79 eV, where ε is −46 + 107i across c and 38 + 88i along c."]}, "run_times": {"this_property": ["r²SCAN single point with independent-particle optics (8 atoms, 512 k-points, 138 bands, k·p interpolation between the k-points): 2.5 min on 4 vCPUs (Intel Xeon)."]}}